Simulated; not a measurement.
{"formula": "LaCo2Ge2", "space_group": "P4/nmm", "property": "magnetic ground state among collinear orders", "method": {"name": "r²SCAN", "program": "dft", "known_error": "On metals of V to Ni other than oxides and halides in our tests, it told rightly whether a magnet has a net moment or is an antiferromagnet in 82 of 96, made strong magnets' net moments 14% too large on average, and gave moments to 13 of 22 that have no magnetic order. Its competing phases and elements may have used any of our builds. Put on one zero, their energies agreed within 0.13 meV per atom in nine of ten, but about one magnetic run in fifty ended in another state."}, "notes": ["The moments are spins alone, and a site's is that within a sphere whose radius is about 0.4 of its atom's shortest bond.", "A label such as Co1 counts that element's sites, in the structure's order.", "r²SCAN puts the magnetic metals Cr, Fe and Co too low in energy beside many of their compounds, so one that has been made can seem unstable, most of all where that element is among its competing phases.", "Plain r²SCAN's moments in the antiferromagnetic metals that we tested were about right where the measured ones are large, but 1 to 2 μB too high where those are about 2 μB or less. Plain r²SCAN also gives moments, small or large, to many metals that have no magnetic order."], "caution": "Some of these results are doubtful; see the notes after them.", "structure": {"origin_choice": 2, "cell": {"a": 4.181, "c": 9.794}, "sites": [["La", "2c", 0.25, 0.25, 0.2535], ["Co", "2a", 0.75, 0.25, 0], ["Co", "2c", 0.25, 0.25, 0.6211], ["Ge", "2b", 0.75, 0.25, 0.5], ["Ge", "2c", 0.25, 0.25, 0.8694]], "relaxed_in": "r²SCAN", "starting_structure": "a calculated one from the Alexandria database"}, "values": {"magnetic_order": "antiferromagnetic", "kind_of_order_is_decided_in_this_method": true, "net_moment_μB_per_formula_unit": 0.0, "site_moments_μB": {"Co1": [1.53, -1.53]}, "list_of_orders": [{"order": "the ground state's order (spins opposed in half of the Co1–Co1 pairs at 2.96 Å)", "energy_meV_per_magnetic_atom": -96}, {"order": "spins opposed in all of the Co1–Co1 pairs at 2.96 Å", "energy_meV_per_magnetic_atom": -37}, {"order": "spins opposed in half of the Co1–Co1 pairs at 2.96 Å and half of the Co2–Co2 pairs at 3.79 Å (0.7 to 1.2 μB on Co)", "energy_meV_per_magnetic_atom": -26}, {"order": "parallel spins", "energy_meV_per_magnetic_atom": 0}]}, "ground_state": {"method": "r²SCAN", "program": "dft", "energy_above_hull_meV_per_atom": 78}, "notes_on_the_results": {"notes": ["By their coarse meshes of k-points, the list's energies can be several meV off.", "The crystal lies 78 meV per atom above another structure of this formula, one from the Materials Project in space group I4/mmm.", "Spins are opposed in half of the Co1–Co1 pairs at 2.96 Å and in all at 4.18 Å. The spins form alternating (110) layers, 3.0 Å apart.", "This is the lowest state found from 16 collinear starts. The list's distances and energies, per magnetic atom, are from rougher runs with fewer k-points, on one structure close to the final one. With the two compared states relaxed and with the full k-points, this state lies 63 meV per magnetic atom below parallel spins. The list leaves out further states, from −4.4 up. The atoms that count as magnetic here are half of the Co.", "In its magnetic order, a distortion strains the crystal by up to 0.5%, which is averaged out in the structure that is given."]}}